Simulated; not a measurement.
{"formula": "NaBr", "space_group": "Fm-3m", "property": "relaxed structure and ground state", "method": {"name": "PBE0", "program": "dft", "in_general": "The crystal is relaxed with density functional theory in a plane-wave PAW code, using PBE0, a hybrid functional with a quarter of exact exchange, with spin. DFT starts from a learned potential's guess (PET-MAD or PET-OMat) where that lies near the starting structure, and from the starting structure too where the guess goes far. A few collinear magnetic orders are tried wherever a moment survives, and the relaxation keeps the starting symmetry unless such an order lowers it. All this is at 0 K, for perfectly ordered crystals, without zero-point energy, spin–orbit coupling, a Hubbard U or long-range dispersion forces. Here r²SCAN relaxes each crystal first and searches its magnetic orders. PBE0 then relaxes it again on a coarser k-mesh, and its energy is corrected to the usual mesh by the change that r²SCAN shows between the two. In HSE06, where we tested it, that leaves an error of about 2 meV per atom in an insulator, and up to 20 in a metal. Where both functionals give a crystal no moments and a gap of over 0.15 eV, and r²SCAN shows that the coarser mesh displaces its structure, that is corrected in the same way."}, "structure": {"cell": {"a": 5.989}, "sites": [["Na", "4a", 0, 0, 0], ["Br", "4b", 0.5, 0.5, 0.5]], "relaxed_in": "PBE0", "starting_structure": "a measured one from the Crystallography Open Database", "before_relaxation": {"space_group": "Fm-3m", "cell": {"a": 5.974}, "sites": [["Na", "4a", 0, 0, 0], ["Br", "4b", 0.5, 0.5, 0.5]]}}, "values": {"volume_Å3_per_atom": 26.85, "density_g_per_cm3": 3.18, "formation_energy_eV_per_atom": -1.726, "band_gap_eV": 6.04, "least_direct_gap_eV": 6.04, "magnetic_order": "none"}, "measured": ["Measured at 305 K: a = 5.974 Å (Deshpande, Acta Crystallographica, 1961; COD 9007464). The relaxed volume is 0.8% larger."], "notes_on_the_results": {"notes": ["Relaxed NaBr: space group Fm-3m, 2 atoms in the primitive cell, 26.85 Å³ per atom, 3.18 g/cm³", "Neighbours: Na has 6 Br at 2.99 Å [NaBr₆ octahedron]. Br has 6 Na at 2.99 Å.", "Formation energy: −1.726 eV per atom, from bcc Na (space group Im-3m) and solid Br₂ (space group Cmce).", "Magnetism: no moments.", "r²SCAN had relaxed the crystal to 26.33 Å³ per atom.", "Band gap (PBE0): 6.04 eV, direct, at Γ. On this structure r²SCAN's gap is 4.92 eV, and direct."]}, "run_times": {"this_calculation": ["r²SCAN single point, 4 runs (2 atoms): from 1 s to 3 s (both of those: 9×9×9 k-mesh) on 4 vCPUs, summing to 9 s.", "r²SCAN relaxation (2 atoms, 6×6×6 k-mesh, 2 steps): 2 s on 4 vCPUs (Intel Xeon 6975P-C).", "PBE0 relaxation (2 atoms, 4×4×4 k-mesh, 4 steps): 20 s on 16 vCPUs (Intel Xeon).", "r²SCAN single point with band energies, 2 runs (2 atoms, 6×6×6 k-mesh): 1 s (bands at 2 k-points) and 2 s (bands at 45 k-points) on 4 vCPUs (Intel Xeon).", "PBE0 single point with band energies (2 atoms, 5×5×5 k-mesh, bands at 1 k-point): 2 s on 16 vCPUs (Intel Xeon).", "Together these used 6.8 vCPU-minutes."]}}